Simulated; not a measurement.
{"formula": "Ba3Ga2N4", "space_group": "Pnna", "property": "lattice thermal conductivity", "of": {"temperature_K": 600}, "method": {"name": "the phonons' Boltzmann equation with three-phonon, four-phonon and isotope scattering, and wave-like tunnelling between branches, on forces from r²SCAN", "program": "The DFT code, phono3py 4.13 and FourPhonon 1.3, with our own scripts for the force constants", "known_error": "In our test of r²SCAN near 300 K on 7 crystals with such strongly damped phonons, it was typically a factor of 1.4 from the measured value, and mostly too low."}, "notes": ["The conductivity is a mean over directions, for the perfect lattice as it is at 0 K, whether or not that survives to this temperature.", "The force constants were fitted to the forces in 40 randomly displaced supercells, with Born charges found by perturbation theory with r²SCAN.", "The strongest bonds set the cubic forces' share, which says little of a loosely held atom.", "The carriers' medians are weighted by the heat that each mode carries, and that of the free path needn't be the product of the other two. These medians follow whichever modes still carry the heat, so more scattering can raise them.", "The carriers' speed along a direction is only its part that way, and the figures that name no direction are of the mean.", "Branches are counted from the lowest at each wavevector.", "The phonons' mesh has 175 wavevectors, and a listed mode's share of the heat is that of all its equivalent wavevectors together. The modes nearest Γ also stand for the longer waves that the mesh misses, so their shares, and those of the lowest frequencies, depend on the mesh.", "Tunnelling between branches is in the conductivity, and is left out of the shares of the heat and of the medians.", "An element's sites are numbered in the order in which the structure lists them.", "Wavevectors q are in the reciprocal axes of the conventional cell.", "The remaining notes are on the crystal's structure and ground state.", "The gap in r²SCAN is typically 20 to 30% too narrow, by our tests."], "caution": "Some of these results are doubtful; see the notes after them.", "structure": {"cell": {"a": 6.209, "b": 10.491, "c": 10.063}, "sites": [["Ba", "4c", 0.25, 0, 0.094], ["Ba", "8e", 0.1103, 0.1557, 0.413], ["Ga", "4c", 0.25, 0, 0.7701], ["Ga", "4d", 0.6638, 0.25, 0.25], ["N", "8e", 0.0217, 0.0963, 0.6716], ["N", "8e", 0.1406, 0.647, 0.6282]], "relaxed_in": "r²SCAN", "starting_structure": "a measured one from the Crystallography Open Database"}, "values": {"conductivity_W_per_m_K": 1.3, "conductivity_by_axis_W_per_m_K": {"a": 1.0, "b": 1.9, "c": 0.91}, "isotopically_pure_conductivity_W_per_m_K": 1.3, "conductivity_in_100_nm_grains_W_per_m_K": 1.2, "conductivity_by_axis_within_one_100_nm_grain_W_per_m_K": {"a": 0.93, "b": 1.8, "c": 0.82}, "frequency_below_which_heat_is_carried_in_100_nm_grains_cm-1": {"50%": 69, "90%": 278}, "percent_of_heat_by_the_lowest_three_branches_in_100_nm_grains": 32, "lattice_thermal_diffusivity_mm2_per_s": 0.6, "isochoric_heat_capacity_MJ_per_m3_K": 2.17, "heat_carriers": {"median_free_path_nm": 3.6, "median_speed_km_per_s": 2.0, "median_lifetime_ps": 2.1, "percent_of_heat_capacity_that_carries_half_the_heat": 1.9}, "heat_carriers_along_the_best_direction": {"median_speed_km_per_s": 2.0, "median_lifetime_ps": 0.94, "percent_of_heat_capacity_that_carries_half_the_heat": 1.6}, "heat_carriers_along_the_worst_direction": {"median_speed_km_per_s": 1.5, "median_lifetime_ps": 4.2, "percent_of_heat_capacity_that_carries_half_the_heat": 0.24}, "frequency_below_which_heat_is_carried_cm-1": {"50%": 55, "90%": 259}, "percent_of_heat_by_frequency_cm-1": {"0 to 50": 47, "50 to 100": 16, "100 to 150": 6, "150 to 200": 5, "200 to 250": 10, "250 to 300": 10, "300 to 350": 2, "over 350": 4}, "percent_of_heat_by_branch": {"1": 14, "2": 15, "3": 8, "4": 7, "5": 3, "6": 2, "7 to 108": 51}, "modes_that_carry_the_most_heat": [{"branch": 4, "at": "q = (1/7, 0, 0)", "equivalent_wavevectors": 2, "frequency_cm-1": 35, "speed_km_per_s": 4.5, "lifetime_ps": 9.8, "percent_of_heat": 3.8}, {"branch": 3, "at": "q = (0, 0, 1/5)", "equivalent_wavevectors": 2, "frequency_cm-1": 29, "speed_km_per_s": 4.2, "lifetime_ps": 11, "percent_of_heat": 3.1}, {"branch": 3, "at": "q = (0, 1/5, 0)", "equivalent_wavevectors": 2, "frequency_cm-1": 32, "speed_km_per_s": 4.5, "lifetime_ps": 7.5, "percent_of_heat": 2.2}, {"branch": 4, "at": "q = (0, 1/5, 1/5)", "equivalent_wavevectors": 4, "frequency_cm-1": 38, "speed_km_per_s": 3.8, "lifetime_ps": 5.5, "percent_of_heat": 2.2}, {"branch": 2, "at": "q = (1/7, 0, 0)", "equivalent_wavevectors": 2, "frequency_cm-1": 17, "speed_km_per_s": 2.2, "lifetime_ps": 21, "percent_of_heat": 2.0}, {"branch": 2, "at": "q = (0, 1/5, 0)", "equivalent_wavevectors": 2, "frequency_cm-1": 13, "speed_km_per_s": 2.0, "lifetime_ps": 31, "percent_of_heat": 1.9}, {"branch": 1, "at": "q = (1/7, 1/5, 1/5)", "equivalent_wavevectors": 8, "frequency_cm-1": 25, "speed_km_per_s": 2.0, "lifetime_ps": 8.2, "percent_of_heat": 1.8}, {"branch": 2, "at": "q = (0, 0, 1/5)", "equivalent_wavevectors": 2, "frequency_cm-1": 14, "speed_km_per_s": 2.0, "lifetime_ps": 25, "percent_of_heat": 1.7}], "heat_capacity_weighted_anharmonic_linewidth_percent_of_frequency": 5.5, "cubic_forces_at_classical_thermal_displacements_percent_of_harmonic": 25, "four_phonon_percent_of_heat_carrying_phonons_scattering": 11, "tunnelling_percent_of_conductivity": 39}, "ground_state": {"method": "r²SCAN", "program": "dft", "energy_above_hull_meV_per_atom": 0, "magnetic_order": "none"}, "notes_on_the_results": {"notes": ["The conductivity would be 8% higher without four-phonon scattering, and unchanged in the relaxation-time approximation.", "Our own correction for the longest sound waves, which phono3py's mesh samples poorly, gives 8% of the conductivity.", "The grains' walls are taken to scatter every phonon. The conductivity in grains includes 0.50 W/(m K) of tunnelling, which was calculated again with the walls' scattering added to the modes' widths. The values by axis within one grain include tunnelling.", "Tunnelling isn't calculated again for the mean values without four-phonon scattering and with one isotope of each element, but is held at 0.50 W/(m K).", "By the fitted force constants, the lowest optical mode at Γ is 27 cm⁻¹, with 70% of its kinetic energy on Ba (42% on Ba1 and 27% on Ba2), 18% on Ga (11% on Ga1) and 12% on N (11% on N1); and the lowest mode of the waves that double the cell, at q = (0, 0, 1/2), is 26 cm⁻¹, with 80% of its kinetic energy on Ba (41% on Ba2 and 39% on Ba1) and 14% on Ga. Under 40 cm⁻¹ the fit can be off by tens of cm⁻¹, and can hide a weak instability. A mode can be low because its atoms are heavy, so these shares needn't show which atom is held most loosely.", "At 600 K its phonons are strongly damped. Heat then also shifts their frequencies, which is left out, and can change the value by a third or more.", "A separate calculation of its harmonic spectrum, by frozen waves, found no imaginary mode at its own wavevectors."]}, "run_times": {"this_property": ["Drawing of randomly displaced supercells: 2 s on 4 vCPUs (AMD EPYC).", "r²SCAN single point, 40 runs: from 14 s (108 atoms, 2 k-points) to 70 s (180 atoms, 4 k-points) on 16 vCPUs (AMD EPYC), summing to 19 min.", "r²SCAN single point, 4 runs (108 atoms, 1 k-point): 24 to 26 s each on 4 vCPUs (AMD EPYC), summing to 1.7 min.", "r²SCAN DFPT permittivity and Born charges with their ground state (36 atoms, 24 k-points, further k-points of its own for the field's response): 67 s on 16 vCPUs (AMD EPYC).", "phono3py and FourPhonon, phonon Boltzmann transport with three-phonon scattering and randomly sampled four-phonon processes, after a fit of force constants to given forces (36 atoms, 175 three-phonon q-points): 5.2 min on 16 vCPUs (Intel Xeon).", "Together these used 6.9 vCPU-hours."]}}